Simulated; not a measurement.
{"formula": "TiMoF6", "space_group": "C2/m", "property": "phonon spectrum", "method": {"name": "harmonic phonons by finite displacements in r²SCAN+U", "program": "Our DFT code for the forces and phonopy 4.13 for the interpolation, with our own scripts for the force constants and sums", "known_error": "In our tests of r²SCAN, 11 of 136 crystals with a measured structure had an imaginary mode, and in 7 crystals whose lowest mode was at 20i to 73i cm⁻¹, VASP's lay within 9 cm⁻¹ of it."}, "notes": ["The force constants are from frozen waves at 6 distinct wavevectors, on a superlattice that is at least 11 Å across.", "The LO–TO splitting is from Born charges and ε∞ found by perturbation theory in our DFT code with PBEsol+U, on the crystal as relaxed in PBEsol+U, with a U of 4.38 eV on Mo and 4 eV on Ti, so the longitudinal modes and the highest frequency are less sure than the rest.", "The optical frequencies at Γ are without the shift of the longitudinal modes.", "The zone's boundary is listed only where a wave doubles the cell.", "The dispersion's lines are in the reciprocal axes of the conventional cell, and run from Γ up to the wave that doubles the primitive cell. A point with * is interpolated, which is least sure for the lowest branches, and can make a real mode imaginary. At ζ = 0 the longitudinal modes have their shift for that direction.", "A negative frequency is an imaginary one.", "Wavevectors q are in the reciprocal axes of the conventional cell. After ≡ comes the shortest equivalent one.", "The remaining notes are on the crystal's structure and ground state.", "The gap in r²SCAN+U may be too narrow, but a U on Mo or W can also open a gap in a crystal that is really a metal.", "r²SCAN+U can choose the wrong magnetic order, or give one to a crystal that really has none.", "With a U, an order of the d orbitals can distort a crystal far more than it really does."], "caution": "Some of these results are doubtful; see the notes after them.", "structure": {"cell": {"a": 7.855, "b": 8.085, "c": 5.58, "beta": 134.69}, "sites": [["Ti", "2a", 0, 0, 0], ["Mo", "2b", 0, 0.5, 0], ["F", "4g", 0, 0.2465, 0], ["F", "4i", 0.1902, 0, 0.8986], ["F", "4i", 0.297, 0, 0.4927]], "relaxed_in": "r²SCAN+U (U = 1.4 eV on Ti and 2.7 eV on Mo)", "starting_structure": "a calculated one from the Open Quantum Materials Database"}, "values": {"has_imaginary_modes": true, "most_imaginary_frequency_cm-1": -59, "most_imaginary_at": "q = (1, 0, 1/2)", "highest_frequency_cm-1": 673, "optical_frequencies_at_gamma_cm-1": [-50, -39, 137, 140, 168, 178, 180, 197, 205, 213, 227, 231, 348, 358, 362, 496, 500, 508, 516, 532, 652], "highest_longitudinal_frequency_at_gamma_cm-1": 671, "frequencies_at_zone_boundary_cm-1": {"q = (1, 0, 1/2)": [-59, 51, 70, 73, 113, 118, 142, 156, 164, 178, 178, 199, 203, 209, 211, 367, 386, 408, 498, 501, 508, 533, 608, 636], "q = (0, 0, 1/2)": [-39, 65, 79, 112, 122, 132, 140, 149, 156, 164, 176, 180, 196, 203, 209, 366, 384, 411, 498, 500, 507, 523, 607, 640], "q = (1, 0, 0) ≡ (0, 1, 0)": [-27, 69, 78, 111, 126, 126, 138, 142, 160, 163, 176, 182, 204, 211, 223, 370, 373, 397, 496, 500, 507, 517, 619, 633], "q = (1/2, 1/2, 1/2)": [92, 94, 96, 109, 125, 130, 148, 160, 162, 176, 186, 187, 238, 256, 275, 306, 307, 336, 492, 512, 532, 539, 649, 671], "q = (1/2, 1/2, 0)": [94, 100, 105, 106, 116, 134, 136, 159, 163, 176, 188, 189, 241, 252, 281, 303, 309, 338, 492, 512, 534, 538, 647, 668]}, "dispersion_cm-1": {"(ζ, 0, 0)": {"ζ = 0": [-50, -39, 0, 0, 0, 137, 140, 169, 178, 180, 197, 205, 222, 231, 238, 348, 359, 366, 500, 508, 516, 532, 652, 660], "ζ = 1/4*": [10, 29, 52, 67, 76, 136, 149, 166, 173, 177, 195, 196, 224, 239, 251, 340, 350, 357, 493, 511, 529, 531, 652, 663], "ζ = 1/2*": [62, 76, 83, 109, 121, 134, 135, 159, 166, 183, 191, 192, 205, 252, 277, 306, 336, 374, 493, 515, 522, 534, 649, 659], "ζ = 3/4*": [33, 91, 92, 103, 114, 135, 140, 159, 166, 174, 174, 185, 198, 230, 234, 350, 358, 389, 497, 505, 511, 526, 636, 639], "ζ = 1": [-27, 69, 78, 111, 126, 126, 138, 142, 160, 163, 176, 182, 204, 211, 223, 370, 373, 397, 496, 500, 507, 517, 619, 633]}, "(0, ζ, 0)": {"ζ = 0": [-50, -39, 0, 0, 0, 137, 140, 168, 178, 181, 197, 205, 213, 227, 247, 351, 358, 362, 496, 500, 516, 532, 652, 671], "ζ = 1/4*": [-32, -11, 22, 30, 76, 138, 140, 164, 173, 181, 193, 205, 213, 225, 251, 328, 360, 363, 496, 500, 516, 531, 648, 671], "ζ = 1/2*": [-31, 35, 63, 76, 134, 142, 143, 151, 160, 181, 184, 205, 212, 222, 230, 316, 364, 368, 496, 500, 515, 526, 642, 661], "ζ = 3/4*": [-31, 59, 74, 107, 133, 138, 144, 155, 158, 172, 173, 182, 204, 211, 222, 365, 368, 372, 496, 500, 511, 519, 635, 638], "ζ = 1": [-27, 69, 78, 111, 126, 126, 138, 142, 160, 163, 176, 182, 204, 211, 223, 370, 373, 397, 496, 500, 507, 517, 619, 633]}, "(0, 0, ζ)": {"ζ = 0": [-50, -39, 0, 0, 0, 137, 140, 169, 178, 180, 197, 205, 213, 231, 242, 348, 358, 366, 497, 508, 516, 532, 652, 659], "ζ = 1/8*": [-39, -7, 15, 22, 55, 136, 145, 166, 176, 179, 195, 202, 209, 227, 254, 337, 351, 367, 497, 508, 516, 530, 651, 659], "ζ = 1/4*": [-38, 33, 42, 80, 104, 133, 149, 159, 164, 181, 190, 197, 201, 218, 251, 323, 357, 376, 496, 507, 512, 525, 646, 652], "ζ = 3/8*": [-39, 54, 65, 112, 127, 131, 135, 152, 161, 177, 181, 186, 200, 204, 211, 363, 371, 388, 498, 502, 507, 523, 624, 644], "ζ = 1/2": [-39, 65, 79, 112, 122, 132, 140, 149, 156, 164, 176, 180, 196, 203, 209, 366, 384, 411, 498, 500, 507, 523, 607, 640]}}, "density_of_states": {"bin_width_cm-1": 40, "percent_of_modes": [1, 6, 10, 14, 18, 8, 3, 2, 6, 5, 0, 0, 10, 6, 0, 2, 6], "percent_imaginary": 1.1}, "mean_frequency_cm-1": null, "zero_point_energy_meV_per_atom": null, "vibrational_entropy_J_per_K_mol_atoms": null, "isochoric_heat_capacity_J_per_K_mol_atoms": null}, "ground_state": {"method": "r²SCAN+U", "program": "our DFT code", "energy_above_hull_meV_per_atom": 15, "magnetic_order": "antiferromagnetic", "kind_of_order_is_decided_in_this_method": false}, "notes_on_the_results": {"notes": ["There are imaginary modes at 4 of the 6 wavevectors that were calculated. The lowest calculated mode is 59i cm⁻¹ at q = (1, 0, 1/2). It has 100% of its kinetic energy on F. F moves furthest. So the crystal would distort at 0 K, unless zero-point motion prevents it. Heat can make such a structure stable, which harmonic phonons can't show.", "The sums over the modes don't count as values, since they need every mode to be real. With every imaginary mode, which is 1.1% of all, taken as a real one of the same size, the sums over the zone give a mean frequency of 277 cm⁻¹, a zero-point energy of 51.5 meV per atom, and at 298 K an entropy of 26.3 and a heat capacity of 20.8 J/(K·mol of atoms). The lowest gap in the spectrum runs from 281 to 297 cm⁻¹.", "The forces are those of its calculated antiferromagnetic order at 0 K.", "Its d or f orbitals are ordered, and how its modes split depends on which of their states the search found.", "The remaining notes are on the crystal's structure and ground state.", "The crystal's relaxation began in space group Fm-3m with 8 atoms in the primitive cell, and didn't keep that symmetry.", "The magnetic order is undecided, since the order that was lowest in rougher runs has no final run on this structure.", "The pattern of the opposed spins is in doubt, since the order that was lowest in rougher runs seems to lack a change of structure by which the ground state gained."]}, "run_times": {"this_property": ["Our DFT code, r²SCAN+U single point, 75 runs (spin-polarised): from 24 s (16 atoms, 108 k-points) to 3.9 min (32 atoms, 54 k-points) on 16 vCPUs, summing to 1.9 h.", "Our DFT code, PBEsol+U single point, 4 runs (16 atoms, spin-polarised): from 8 s (30 k-points, light settings) to 17 s (32 k-points) on 4 vCPUs (AMD EPYC), summing to 42 s.", "Our DFT code, PBEsol+U single point (16 atoms, 150 k-points, spin-polarised): 11 s on 16 vCPUs (AMD EPYC).", "Our DFT code, PBEsol+U search for the lowest filling of the orbitals, 2 runs (16 atoms, 16 k-points, spin-polarised, light settings): 5 to 45 s each on 4 vCPUs (AMD EPYC).", "Our DFT code, PBEsol+U relaxation (16 atoms, 32 k-points, spin-polarised, 7 steps): 16 s on 16 vCPUs (AMD EPYC).", "Our DFT code, PBEsol+U single point with band energies, 2 runs (16 atoms, 150 k-points, spin-polarised): 11 s (bands at 21 k-points) and 14 s (bands at 89 k-points) on 16 vCPUs (AMD EPYC).", "Our DFT code, PBEsol+U DFPT permittivity and Born charges with their ground state (16 atoms, 64 k-points, further k-points of its own for the field's response, spin-polarised): 61 s on 16 vCPUs (AMD EPYC).", "phonopy, phonon spectrum and thermal properties from given force constants (8 atoms): 4 s on 4 vCPUs (AMD EPYC).", "phonopy, phonon density of states from given force constants (8 atoms): 2 s on 4 vCPUs (AMD EPYC).", "phonopy, phonon dispersion from given force constants (8 atoms): 1 s on 4 vCPUs (AMD EPYC).", "Together these used 32 vCPU-hours."]}}